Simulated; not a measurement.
{"formula": "GaSi3C3N", "space_group": "Pm", "property": "phonon spectrum", "method": {"name": "harmonic phonons by finite displacements in r²SCAN", "program": "The DFT code for the forces and phonopy 4.13 for the interpolation, with our own scripts for the force constants and sums", "known_error": "In our tests of r²SCAN on insulators without moments, the highest optical frequency at Γ, without any longitudinal shift, was typically 1.3% from the measured one (91 crystals) and the entropy at 298 K 1.2% (62), with nine in ten within about 6 and 4%, but one soft polar mode was 30% too low."}, "notes": ["The force constants are from frozen waves at 12 distinct wavevectors, on a superlattice that is at least 10 Å across.", "The LO–TO splitting is from Born charges and ε∞ found by perturbation theory with r²SCAN.", "The optical frequencies at Γ are without the shift of the longitudinal modes.", "The sums over the modes are given whether or not the crystal survives to each temperature, and leave out anharmonicity and thermal expansion.", "An instability between the calculated wavevectors could be missed, as could a weak one to a uniform strain.", "The Debye temperature is that of a Debye spectrum with the same mean frequency, and can lie far from the usual one, which rests on the sound waves.", "The dispersion's lines are in the reciprocal axes of the conventional cell, and run from Γ up to the wave that doubles the primitive cell. A point with * is interpolated, which is least sure for the lowest branches, and can make a real mode imaginary. At ζ = 0 the longitudinal modes have their shift for that direction.", "Wavevectors q are in the reciprocal axes of the conventional cell.", "The remaining notes are on the crystal's structure and ground state.", "The gap in r²SCAN is typically 20 to 30% too narrow, by our tests."], "structure": {"cell": {"a": 5.072, "b": 3.092, "c": 5.364, "beta": 90.24}, "sites": [["Ga", "1a", 0, 0, 0], ["Si", "1a", 0.4933, 0, 0.6675], ["Si", "1b", 0.5005, 0.5, 0.1738], ["Si", "1b", 0.9893, 0.5, 0.5014], ["C", "1a", 0.3956, 0, 0.0061], ["C", "1a", 0.8629, 0, 0.652], ["C", "1b", 0.3637, 0.5, 0.5009], ["N", "1b", 0.8582, 0.5, 0.1903]], "relaxed_in": "r²SCAN", "starting_structure": "a calculated one from the Alexandria database"}, "values": {"has_imaginary_modes": false, "highest_frequency_cm-1": 972, "optical_frequencies_at_gamma_cm-1": [188, 222, 261, 269, 345, 395, 444, 542, 545, 572, 660, 707, 731, 744, 779, 783, 799, 812, 820, 840, 854], "highest_longitudinal_frequency_at_gamma_cm-1": 972, "frequencies_at_zone_boundary_cm-1": {"q = (0, 0, 1/2)": [137, 158, 194, 202, 244, 273, 334, 338, 394, 402, 467, 545, 553, 674, 703, 736, 743, 788, 797, 808, 820, 847, 907, 928], "q = (1/2, 0, 0)": [138, 148, 191, 194, 219, 270, 312, 333, 370, 400, 490, 542, 596, 669, 739, 744, 761, 781, 792, 803, 811, 832, 886, 923], "q = (1/2, 0, 1/2)": [163, 211, 224, 269, 273, 295, 305, 333, 411, 424, 453, 467, 545, 678, 717, 743, 752, 801, 801, 811, 842, 872, 875, 919], "q = (0, 1/2, 1/2)": [181, 213, 214, 319, 324, 346, 403, 418, 482, 514, 550, 554, 631, 660, 702, 749, 750, 757, 769, 778, 802, 850, 851, 878], "q = (1/2, 1/2, 0)": [190, 220, 232, 326, 333, 359, 409, 418, 469, 516, 554, 558, 634, 680, 723, 726, 740, 773, 773, 776, 819, 846, 862, 869], "q = (1/2, 1/2, 1/2)": [194, 200, 218, 329, 331, 332, 338, 342, 484, 536, 584, 599, 651, 693, 698, 751, 754, 763, 766, 780, 806, 836, 844, 856], "q = (0, 1/2, 0)": [211, 222, 255, 338, 365, 401, 401, 447, 460, 467, 503, 538, 650, 667, 700, 729, 755, 765, 773, 789, 820, 847, 851, 892]}, "dispersion_cm-1": {"(ζ, 0, 0)": {"ζ = 0": [0, 0, 0, 188, 222, 261, 271, 345, 395, 445, 542, 547, 574, 666, 722, 744, 759, 782, 799, 799, 820, 832, 853, 952], "ζ = 1/8*": [48, 49, 94, 190, 220, 262, 270, 344, 377, 457, 536, 542, 577, 667, 723, 744, 760, 782, 797, 799, 819, 835, 854, 949], "ζ = 1/4*": [92, 94, 175, 193, 213, 264, 275, 340, 347, 473, 504, 542, 585, 669, 728, 744, 761, 782, 795, 800, 816, 837, 862, 941], "ζ = 3/8*": [124, 130, 193, 202, 214, 268, 315, 322, 335, 450, 487, 543, 593, 669, 735, 744, 761, 782, 793, 802, 813, 834, 877, 930], "ζ = 1/2": [138, 148, 191, 194, 219, 270, 312, 333, 370, 400, 490, 542, 596, 669, 739, 744, 761, 781, 792, 803, 811, 832, 886, 923]}, "(0, ζ, 0)": {"ζ = 0": [0, 0, 0, 190, 222, 261, 269, 346, 395, 444, 545, 566, 572, 660, 707, 731, 753, 779, 783, 799, 812, 841, 854, 972], "ζ = 1/8*": [79, 87, 132, 231, 240, 274, 315, 380, 395, 442, 534, 552, 592, 659, 703, 727, 757, 775, 780, 805, 814, 841, 854, 965], "ζ = 1/4": [150, 161, 204, 283, 293, 331, 393, 406, 442, 442, 508, 525, 624, 660, 699, 723, 760, 768, 774, 797, 819, 843, 862, 944], "ζ = 3/8*": [196, 208, 241, 321, 336, 398, 406, 429, 462, 469, 500, 518, 644, 667, 699, 724, 761, 763, 775, 786, 817, 845, 861, 913], "ζ = 1/2": [211, 222, 255, 338, 365, 401, 401, 447, 460, 467, 503, 538, 650, 667, 700, 729, 755, 765, 773, 789, 820, 847, 851, 892]}, "(0, 0, ζ)": {"ζ = 0": [0, 0, 0, 188, 223, 261, 269, 345, 395, 449, 542, 545, 572, 669, 710, 733, 744, 780, 799, 811, 820, 840, 852, 953], "ζ = 1/8*": [43, 49, 86, 190, 237, 262, 265, 344, 393, 445, 538, 543, 569, 671, 707, 733, 744, 781, 798, 810, 820, 842, 859, 951], "ζ = 1/4*": [90, 93, 160, 194, 248, 266, 277, 341, 387, 435, 515, 544, 562, 675, 703, 734, 743, 783, 798, 809, 820, 844, 876, 945], "ζ = 3/8*": [125, 132, 195, 210, 232, 271, 320, 337, 382, 421, 485, 545, 555, 675, 702, 735, 743, 786, 797, 808, 820, 846, 896, 936], "ζ = 1/2": [137, 158, 194, 202, 244, 273, 334, 338, 394, 402, 467, 545, 553, 674, 703, 736, 743, 788, 797, 808, 820, 847, 907, 928]}}, "density_of_states": {"bin_width_cm-1": 50, "percent_of_modes": [0, 0, 1, 6, 7, 4, 8, 6, 4, 6, 5, 4, 2, 5, 8, 13, 9, 7, 3, 0]}, "mean_frequency_cm-1": 559, "mean_frequency_by_element_cm-1": {"Ga": 236, "Si": 474, "C": 726, "N": 633}, "debye_temperature_of_the_mean_frequency_K": 1072, "widest_gap_cm-1": 7, "branch_groups": [{"branches": 13, "range_cm-1": [0, 651], "kinetic_energy_percent": {"Si": 56, "Ga": 23, "C": 12}}, {"branches": 11, "range_cm-1": [658, 972], "kinetic_energy_percent": {"C": 68, "Si": 16, "N": 16}}], "zero_point_energy_meV_per_atom": 103.9, "vibrational_free_energy_meV_per_atom": {"50 K": 104, "100 K": 104, "200 K": 100, "298 K": 92, "600 K": 40, "1000 K": -79}, "vibrational_entropy_J_per_K_mol_atoms": {"50 K": 0.2, "100 K": 1.3, "200 K": 5.4, "298 K": 10.0, "600 K": 22.7, "1000 K": 34.1}, "isochoric_heat_capacity_J_per_K_mol_atoms": {"50 K": 0.6, "100 K": 3.2, "200 K": 9.3, "298 K": 14.2, "600 K": 21.1, "1000 K": 23.4}, "isochoric_specific_heat_at_298_K_J_per_g_K": 0.559, "mean_on_site_force_constant_N_per_m": {"Ga": 281, "Si": 430, "C": 396, "N": 352}, "rms_displacement_along_one_axis_at_298_K_Å": {"Ga": 0.054, "Si": 0.05, "C": 0.055, "N": 0.056}, "rms_displacement_along_one_axis_at_0_K_Å": {"Ga": 0.034, "Si": 0.039, "C": 0.047, "N": 0.047}, "rms_displacement_by_axis_at_298_K_Å": {"Ga": {"a": 0.054, "b": 0.055, "c": 0.053}, "Si": {"a": 0.05, "b": 0.049, "c": 0.05}, "C": {"a": 0.055, "b": 0.054, "c": 0.055}, "N": {"a": 0.054, "b": 0.058, "c": 0.054}}}, "ground_state": {"method": "r²SCAN", "program": "dft", "energy_above_hull_meV_per_atom": 43, "magnetic_order": "none"}, "notes_on_the_results": {"notes": ["The zone's boundary is listed only where a wave doubles the cell. The softest mode there has 77% of its kinetic energy on Ga and 11% on Si, and moves the atoms mostly along b. Ga moves furthest."]}, "run_times": {"this_property": ["r²SCAN single point, 33 runs (8 atoms, 256 k-points): 12 to 19 s each on 4 vCPUs (AMD EPYC), summing to 8.2 min.", "r²SCAN single point, 148 runs: from 7 s (16 atoms, 128 k-points) to 23 s (32 atoms, 64 k-points) on 16 vCPUs (AMD EPYC), summing to 29 min.", "r²SCAN DFPT permittivity and Born charges with their ground state (8 atoms, 108 k-points, further k-points of its own for the field's response): 14 s on 16 vCPUs (AMD EPYC).", "phonopy, phonon spectrum and thermal properties from given force constants (8 atoms): 3 s on 4 vCPUs (AMD EPYC).", "phonopy, phonon density of states from given force constants (8 atoms): 2 s on 4 vCPUs (AMD EPYC).", "phonopy, phonon dispersion from given force constants (8 atoms): 2 s on 4 vCPUs (AMD EPYC).", "Together these used 8.3 vCPU-hours."]}}